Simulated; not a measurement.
{"material": "Cu₂Sb on 3C-SiC(001)", "family": "contacts to silicon carbide", "design": {"semiconductor": "3C-SiC", "face": "(001)", "contact": "Cu2Sb"}, "name": "Cu₂Sb on 3C-SiC(001)", "semiconductor": "3C-SiC", "semiconductor_face": "(001)", "contact": "Cu2Sb", "contact_structure": "relaxed from COD 9008317", "contact_space_group": "P4/nmm", "spin": "none, so any magnetic order is left out", "terminating_element": null, "segregated_element": null, "method": "Periodic cells of alternating semiconductor and contact, each with two interfaces and its own orientation of the contact, which takes the strain. The learned potential PET-MAD chose each cell's endings and arrangement. Our DFT code then relaxed all but the semiconductor's middle in r²SCAN (PAW, 480 eV). A barrier joins r²SCAN's Fermi level to the bulk's HSE06 band edges through the electrostatic potential in that middle, with spin–orbit coupling in the valence edge. It and the interface energy are means of the cell's two interfaces. The interface energy is against the bulk semiconductor and the strained contact, whose strain energy is the learned potential's, at the chemical potentials given, which are in the middle of any range that is left free, and against the pure element for any added atoms. That with no reservoir has each cell at the potentials that favour it least, of those that the two crystals allow. A relaxation has settled once its forces are under 0.12 eV/Å and the next step promises under 0.03 eV, or once they are under 0.35 eV/Å and two steps have gained under 0.03 eV.", "check_against_measurements": {"summary": "This method failed its comparison with measurements on such contacts. Against 8 published barriers of cleanly laid or reacted contacts on bare 6H-SiC, it was 0.39 eV off (root mean square), and 0.18 eV too high on average. Seven more, on oxygen-covered 3C-SiC, were 0.71 eV too low. Over all 15, the difference between two contacts was 0.51 eV off, which is worse than the 0.41 eV of predicting none, and had the right sign in only 12 of 23 pairs that differ by 0.2 eV or more. Most compounds, and interface energies, are unchecked. The calculated gaps are 0.11 to 0.14 eV under the measured ones in Hara's thesis (Kyoto University). So these values are this method's, and aren't known to be a real contact's.", "properties": {}}, "notes": ["every interface is clean and at 0 K; the search lets the outer 3 to 4 Å of each crystal mix, which for a reactive metal can take up most or all of the contact, as that may be only 11 Å thick", "the search is short and can miss the lowest arrangement, and the barriers have no image lowering or band bending", "the k-mesh is shifted to leave out the zone's centre, so states at a band's very edge aren't sampled; a negative barrier means that the Fermi level lies in the band, and its size is rough", "VASP supplied the band edges' small steps from the k-mesh to the true extrema, and the spin–orbit shift"], "electron_barrier_eV": 0.26, "hole_barrier_eV": 1.96, "hse06_band_gap_eV": 2.22, "interface_energy_J_per_m2": 1.67, "interface_energy_with_no_reservoir_J_per_m2": 2.0, "values_are": "means over the cells", "cells_without_a_result": 0, "barrier_standard_error_eV": 0.19, "barrier_standard_error_is": "from the 0.27 eV by which such a contact's cells usually scatter", "chemical_potentials_against_the_elements_eV": {"Si": -0.36, "C": -0.36, "Cu": 0.03, "Sb": 0.03}, "cells": [{"contact_face": "(100)", "contact_strains_percent": [2.5, 1.8], "area_angstrom2": 75.8, "formula": "C72Cu41Sb21Si80", "electron_barrier_eV": 0.27, "hole_barrier_eV": 1.95, "interface_energy_J_per_m2": 1.62, "rough_electron_barriers_at_the_semiconductors_upper_and_lower_faces_from_the_field_in_its_middle_eV": [0.49, 0.05], "k_mesh": [4, 2, 1], "largest_force_eV_per_angstrom": 0.069, "relaxation_settled": true, "thickest_mixed_layer_angstrom": 0.0, "contact_atoms": 62, "contact_atoms_over_3.6_angstrom_from_the_semiconductors": 45, "structure_from_the_learned_potential": {"lattice_angstrom": [[6.157, 0.0, 0.0], [0.0, 12.314, 0.0], [-0.522, -4.323, 35.569]], "species": ["Cu", "Cu", "Cu", "Cu", "Sb", "Sb", "Cu", "Cu", "Sb", "Sb", "Cu", "Sb", "Sb", "Cu", "Cu", "Cu", "Cu", "Si", "Si", "Si", "Si", "Si", "Si", "Si", "Si", "C", "C", "C", "C", "C", "C", "C", "C", "Si", "Si", "Si", "Si", "Si", "Si", "Si", "Si", "C", "C", "C", "C", "C", "C", "C", "C", "Si", "Si", "Si", "Si", "Si", "Si", "Si", "Si", "C", "C", "C", "C", "C", "C", "C", "C", "Si", "Si", "Si", "Si", "Si", "Si", "Si", "Si", "C", "C", "C", "C", "C", "C", "C", "C", "Si", "Si", "Si", "Si", "Si", "Si", "Si", "Si", "C", "C", "C", "C", "C", "C", "C", "C", "Si", "Si", "Si", "Si", "Si", "Si", "Si", "Si", "C", "C", "C", "C", "C", "C", "C", "C", "Si", "Si", "Si", "Si", "Si", "Si", "Si", "Si", "C", "C", "C", "C", "C", "C", "C", "C", "Si", "Si", "Si", "Si", "Si", "Si", "Si", "Si", "C", "C", "C", "C", "C", "C", "C", "C", "Si", "Si", "Si", "Si", "Si", "Si", "Si", "Si", "C", "C", "C", "C", "C", "C", "C", "C", "Si", "Si", "Si", "Si", "Si", "Si", "Si", "Si", "Cu", "Cu", "Cu", "Cu", "Cu", "Cu", "Sb", "Sb", "Sb", "Cu", "Cu", "Cu", "Cu", "Sb", "Sb", "Sb", "Cu", "Cu", "Sb", "Sb", "Sb", "Cu", "Cu", "Cu", "Cu", "Cu", "Cu", "Sb", "Sb", "Sb", "Cu", "Cu", "Cu", "Cu", "Cu", "Cu", "Sb", "Sb", "Sb", "Cu", "Cu", "Cu", "Cu", "Cu", "Cu"], "cartesian_positions_angstrom": [[3.418, 4.878, -14.49], [4.906, 10.938, -14.529], [5.038, 6.875, -14.431], [3.222, 0.538, -14.364], [0.77, 4.89, -14.394], [0.539, 0.623, -14.35], [3.231, 8.937, -14.273], [5.075, 2.919, -14.188], [0.511, 9.01, -14.197], [3.205, 10.871, -12.412], [0.02, 11.078, -12.357], [3.212, 7.206, -12.341], [3.18, 2.035, -12.277], [6.121, 7.335, -12.242], [6.056, 1.731, -12.165], [6.004, 4.539, -12.089], [3.095, 4.617, -12.055], [1.296, 10.806, -10.398], [1.482, 4.612, -10.369], [4.871, 10.805, -10.366], [1.301, 7.642, -10.362], [1.301, 1.589, -10.326], [4.852, 7.641, -10.306], [4.618, 4.611, -10.296], [4.831, 1.589, -10.252], [1.536, 9.237, -9.356], [4.643, 9.239, -9.322], [1.536, 0.014, -9.308], [4.633, 0.007, -9.272], [1.524, 6.146, -9.251], [1.518, 3.096, -9.232], [4.622, 6.145, -9.211], [4.616, 3.098, -9.186], [3.081, 9.239, -8.242], [3.076, 0.004, -8.206], [0.013, 9.236, -8.184], [3.065, 6.161, -8.166], [0.011, 0.008, -8.154], [3.06, 3.083, -8.149], [0.004, 6.146, -8.132], [0.002, 3.098, -8.116], [3.076, 10.771, -7.13], [3.074, 7.718, -7.113], [0.008, 10.772, -7.097], [3.072, 1.528, -7.092], [0.005, 7.709, -7.087], [3.069, 4.626, -7.072], [0.003, 1.538, -7.068], [0.002, 4.626, -7.042], [4.613, 10.772, -6.005], [1.548, 10.772, -5.999], [4.613, 7.708, -5.998], [1.545, 7.708, -5.993], [4.611, 1.534, -5.987], [1.543, 1.533, -5.981], [4.609, 4.622, -5.976], [1.543, 4.623, -5.968], [1.542, -0.006, -4.905], [1.541, 3.075, -4.898], [1.542, 6.168, -4.901], [1.542, 9.241, -4.906], [4.615, -0.006, -4.909], [4.614, 3.076, -4.902], [4.614, 6.168, -4.905], [4.616, 9.241, -4.91], [3.079, 9.236, -3.81], [3.079, 0.0, -3.81], [3.079, 3.079, -3.81], [3.079, 6.157, -3.81], [6.157, 9.236, -3.81], [6.157, 0.0, -3.81], [6.157, 3.079, -3.81], [0.0, 6.157, -3.81], [3.079, 10.775, -2.721], [3.079, 1.539, -2.721], [3.079, 4.618, -2.721], [3.079, 7.696, -2.721], [6.157, 10.775, -2.721], [6.157, 1.539, -2.721], [6.157, 4.618, -2.721], [0.0, 7.696, -2.721], [4.618, 7.696, -1.633], [4.618, 10.775, -1.633], [4.618, 1.539, -1.633], [4.618, 4.618, -1.633], [1.539, 7.696, -1.633], [1.539, 10.775, -1.633], [1.539, 1.539, -1.633], [1.539, 4.618, -1.633], [4.618, 9.236, -0.544], [4.618, 0.0, -0.544], [4.618, 3.079, -0.544], [4.618, 6.157, -0.544], [1.539, 9.236, -0.544], [1.539, 0.0, -0.544], [1.539, 3.079, -0.544], [1.539, 6.157, -0.544], [0.0, 6.157, 0.544], [0.0, 9.236, 0.544], [0.0, 0.0, 0.544], [0.0, 3.079, 0.544], [3.079, 6.157, 0.544], [3.079, 9.236, 0.544], [3.079, 0.0, 0.544], [3.079, 3.079, 0.544], [0.0, 7.696, 1.633], [0.0, 10.775, 1.633], [0.0, 1.539, 1.633], [0.0, 4.618, 1.633], [3.079, 7.696, 1.633], [3.079, 10.775, 1.633], [3.079, 1.539, 1.633], [3.079, 4.618, 1.633], [1.539, 4.618, 2.721], [1.539, 7.696, 2.721], [1.539, 10.775, 2.721], [1.539, 1.539, 2.721], [4.618, 4.618, 2.721], [4.618, 7.696, 2.721], [4.618, 10.775, 2.721], [4.618, 1.539, 2.721], [1.539, 6.157, 3.81], [1.539, 9.236, 3.81], [1.539, 0.0, 3.81], [1.539, 3.079, 3.81], [4.618, 6.157, 3.81], [4.618, 9.236, 3.81], [4.618, 0.0, 3.81], [4.618, 3.079, 3.81], [3.075, 3.067, 4.893], [3.075, 6.165, 4.893], [3.076, 9.24, 4.907], [3.075, -0.008, 4.907], [6.158, 3.063, 4.89], [6.158, 6.168, 4.89], [6.164, 9.235, 4.902], [0.006, -0.003, 4.902], [6.147, 4.615, 5.946], [3.069, 4.616, 5.962], [0.025, 10.773, 5.998], [3.071, 7.704, 5.999], [3.071, 1.528, 5.999], [0.007, 7.702, 6.003], [0.006, 1.528, 6.004], [3.079, 10.772, 6.027], [4.62, 4.615, 7.019], [1.513, 4.614, 7.02], [4.611, 1.532, 7.078], [4.612, 7.697, 7.077], [4.652, 10.772, 7.08], [1.545, 7.699, 7.112], [1.545, 1.529, 7.112], [1.533, 10.771, 7.14], [4.606, 3.083, 8.124], [4.607, 6.147, 8.124], [1.519, 3.098, 8.132], [1.521, 6.13, 8.133], [4.659, 9.224, 8.163], [4.658, 0.005, 8.164], [1.54, 9.215, 8.265], [1.541, 0.013, 8.266], [3.074, 5.794, 9.143], [3.072, 3.43, 9.145], [6.132, 6.103, 9.209], [6.13, 3.121, 9.21], [3.144, 11.983, 9.226], [3.143, 9.551, 9.227], [6.122, 9.143, 9.363], [6.122, 0.08, 9.364], [6.005, 4.612, 10.974], [0.027, 1.807, 11.075], [0.038, 7.409, 11.077], [5.952, 10.767, 11.086], [4.192, 8.84, 11.391], [4.182, 0.363, 11.394], [2.595, 2.48, 11.486], [2.602, 6.719, 11.493], [2.419, 10.752, 11.703], [2.918, 4.594, 13.12], [4.561, 6.646, 13.211], [4.54, 2.533, 13.223], [4.468, 10.752, 13.364], [0.053, 0.447, 13.374], [0.06, 8.749, 13.384], [0.173, 4.585, 13.487], [2.755, 8.723, 13.526], [2.748, 0.465, 13.529], [2.629, 10.748, 15.45], [2.647, 2.547, 15.297], [2.641, 6.634, 15.272], [4.454, 8.689, 15.382], [4.44, 0.485, 15.389], [4.382, 4.592, 15.268], [6.088, 10.754, 15.382], [6.097, 2.546, 15.266], [6.1, 6.632, 15.266], [0.13, 8.699, 17.31], [0.163, 0.506, 17.269], [0.093, 4.587, 17.28], [2.8, 8.687, 17.317], [2.82, 0.494, 17.374], [2.798, 4.579, 17.258], [4.498, 10.75, 17.387], [4.487, 2.533, 17.278], [4.452, 6.648, 17.249], [2.694, 10.747, 19.355], [2.655, 2.586, 19.228], [2.562, 6.617, 19.16], [4.408, 8.682, 19.284], [4.549, 0.501, 19.238], [4.427, 4.602, 19.315], [6.164, 10.745, 19.348], [6.166, 2.592, 19.25], [6.09, 6.617, 19.18]]}, "structure_relaxed_in_r2scan": {"lattice_angstrom": [[6.157, 0.0, 0.0], [0.0, 12.314, 0.0], [-0.54, -4.288, 35.574]], "species": ["Cu", "Cu", "Cu", "Cu", "Sb", "Sb", "Cu", "Cu", "Sb", "Sb", "Cu", "Sb", "Sb", "Cu", "Cu", "Cu", "Cu", "Si", "Si", "Si", "Si", "Si", "Si", "Si", "Si", "C", "C", "C", "C", "C", "C", "C", "C", "Si", "Si", "Si", "Si", "Si", "Si", "Si", "Si", "C", "C", "C", "C", "C", "C", "C", "C", "Si", "Si", "Si", "Si", "Si", "Si", "Si", "Si", "C", "C", "C", "C", "C", "C", "C", "C", "Si", "Si", "Si", "Si", "Si", "Si", "Si", "Si", "C", "C", "C", "C", "C", "C", "C", "C", "Si", "Si", "Si", "Si", "Si", "Si", "Si", "Si", "C", "C", "C", "C", "C", "C", "C", "C", "Si", "Si", "Si", "Si", "Si", "Si", "Si", "Si", "C", "C", "C", "C", "C", "C", "C", "C", "Si", "Si", "Si", "Si", "Si", "Si", "Si", "Si", "C", "C", "C", "C", "C", "C", "C", "C", "Si", "Si", "Si", "Si", "Si", "Si", "Si", "Si", "C", "C", "C", "C", "C", "C", "C", "C", "Si", "Si", "Si", "Si", "Si", "Si", "Si", "Si", "C", "C", "C", "C", "C", "C", "C", "C", "Si", "Si", "Si", "Si", "Si", "Si", "Si", "Si", "Cu", "Cu", "Cu", "Cu", "Cu", "Cu", "Sb", "Sb", "Sb", "Cu", "Cu", "Cu", "Cu", "Sb", "Sb", "Sb", "Cu", "Cu", "Sb", "Sb", "Sb", "Cu", "Cu", "Cu", "Cu", "Cu", "Cu", "Sb", "Sb", "Sb", "Cu", "Cu", "Cu", "Cu", "Cu", "Cu", "Sb", "Sb", "Sb", "Cu", "Cu", "Cu", "Cu", "Cu", "Cu"], "cartesian_positions_angstrom": [[3.459, 4.868, -14.488], [4.94, 10.915, -14.586], [5.112, 6.848, -14.449], [3.204, 0.551, -14.44], [0.808, 4.853, -14.39], [0.522, 0.577, -14.293], [3.273, 8.901, -14.356], [5.105, 2.918, -14.197], [0.556, 8.984, -14.26], [3.207, 10.87, -12.457], [0.007, 10.903, -12.321], [3.211, 7.223, -12.348], [3.208, 2.02, -12.296], [6.114, 7.445, -12.212], [6.061, 1.74, -12.131], [5.965, 4.578, -12.112], [3.104, 4.614, -12.06], [1.347, 10.79, -10.401], [1.48, 4.618, -10.406], [4.824, 10.791, -10.376], [1.349, 7.658, -10.36], [1.348, 1.581, -10.335], [4.809, 7.644, -10.311], [4.609, 4.613, -10.319], [4.79, 1.593, -10.259], [1.526, 9.24, -9.324], [4.64, 9.238, -9.31], [1.529, 0.005, -9.302], [4.633, 0.001, -9.277], [1.52, 6.151, -9.259], [1.519, 3.093, -9.248], [4.621, 6.148, -9.218], [4.615, 3.098, -9.194], [3.076, 9.236, -8.227], [3.073, 0.003, -8.205], [0.008, 9.233, -8.17], [3.062, 6.162, -8.179], [0.008, 0.007, -8.155], [3.057, 3.082, -8.164], [0.004, 6.145, -8.147], [0.003, 3.098, -8.136], [3.077, 10.773, -7.12], [3.073, 7.713, -7.102], [0.003, 10.774, -7.085], [3.071, 1.529, -7.089], [0.002, 7.702, -7.076], [3.068, 4.624, -7.076], [0.002, 1.539, -7.067], [0.004, 4.623, -7.046], [4.611, 10.774, -6.0], [1.547, 10.773, -5.996], [4.612, 7.703, -5.997], [1.543, 7.705, -5.992], [4.611, 1.537, -5.99], [1.542, 1.535, -5.984], [4.609, 4.621, -5.984], [1.542, 4.622, -5.975], [1.541, -0.005, -4.902], [1.542, 3.076, -4.896], [1.542, 6.165, -4.898], [1.542, 9.24, -4.902], [4.615, -0.004, -4.906], [4.614, 3.077, -4.901], [4.614, 6.164, -4.902], [4.615, 9.239, -4.906], [3.079, 9.236, -3.81], [3.079, 0.0, -3.81], [3.079, 3.079, -3.81], [3.079, 6.157, -3.81], [6.157, 9.236, -3.81], [6.157, 0.0, -3.81], [6.157, 3.079, -3.81], [0.0, 6.157, -3.81], [3.079, 10.775, -2.721], [3.079, 1.539, -2.721], [3.079, 4.618, -2.721], [3.079, 7.696, -2.721], [6.157, 10.775, -2.721], [6.157, 1.539, -2.721], [6.157, 4.618, -2.721], [0.0, 7.696, -2.721], [4.618, 7.696, -1.633], [4.618, 10.775, -1.633], [4.618, 1.539, -1.633], [4.618, 4.618, -1.633], [1.539, 7.696, -1.633], [1.539, 10.775, -1.633], [1.539, 1.539, -1.633], [1.539, 4.618, -1.633], [4.618, 9.236, -0.544], [4.618, 0.0, -0.544], [4.618, 3.079, -0.544], [4.618, 6.157, -0.544], [1.539, 9.236, -0.544], [1.539, 0.0, -0.544], [1.539, 3.079, -0.544], [1.539, 6.157, -0.544], [0.0, 6.157, 0.544], [0.0, 9.236, 0.544], [0.0, 0.0, 0.544], [0.0, 3.079, 0.544], [3.079, 6.157, 0.544], [3.079, 9.236, 0.544], [3.079, 0.0, 0.544], [3.079, 3.079, 0.544], [0.0, 7.696, 1.633], [0.0, 10.775, 1.633], [0.0, 1.539, 1.633], [0.0, 4.618, 1.633], [3.079, 7.696, 1.633], [3.079, 10.775, 1.633], [3.079, 1.539, 1.633], [3.079, 4.618, 1.633], [1.539, 4.618, 2.721], [1.539, 7.696, 2.721], [1.539, 10.775, 2.721], [1.539, 1.539, 2.721], [4.618, 4.618, 2.721], [4.618, 7.696, 2.721], [4.618, 10.775, 2.721], [4.618, 1.539, 2.721], [1.539, 6.157, 3.81], [1.539, 9.236, 3.81], [1.539, 0.0, 3.81], [1.539, 3.079, 3.81], [4.618, 6.157, 3.81], [4.618, 9.236, 3.81], [4.618, 0.0, 3.81], [4.618, 3.079, 3.81], [3.073, 3.069, 4.9], [3.073, 6.164, 4.9], [3.074, 9.24, 4.916], [3.074, -0.007, 4.915], [6.156, 3.064, 4.894], [6.156, 6.17, 4.894], [6.163, 9.235, 4.908], [0.006, -0.001, 4.907], [6.139, 4.616, 5.94], [3.062, 4.616, 5.966], [0.024, 10.773, 5.993], [3.066, 7.702, 6.001], [3.067, 1.531, 6.0], [0.001, 7.702, 6.002], [0.002, 1.531, 6.001], [3.077, 10.773, 6.029], [4.616, 4.615, 7.028], [1.498, 4.615, 7.027], [4.607, 1.534, 7.084], [4.607, 7.697, 7.085], [4.656, 10.773, 7.085], [1.537, 7.698, 7.121], [1.538, 1.533, 7.12], [1.527, 10.772, 7.151], [4.6, 3.081, 8.125], [4.602, 6.147, 8.125], [1.497, 3.101, 8.134], [1.497, 6.128, 8.133], [4.663, 9.224, 8.163], [4.665, 0.007, 8.162], [1.528, 9.21, 8.267], [1.532, 0.019, 8.265], [3.055, 5.801, 9.137], [3.055, 3.428, 9.138], [6.115, 6.095, 9.231], [6.114, 3.13, 9.23], [3.142, 11.988, 9.222], [3.138, 9.555, 9.222], [6.115, 9.141, 9.374], [6.121, 0.087, 9.369], [5.926, 4.61, 10.992], [0.056, 1.814, 11.073], [0.062, 7.401, 11.074], [5.986, 10.776, 11.071], [4.239, 8.85, 11.384], [4.22, 0.368, 11.391], [2.631, 2.489, 11.476], [2.639, 6.727, 11.475], [2.482, 10.759, 11.673], [2.942, 4.612, 13.142], [4.631, 6.658, 13.122], [4.608, 2.549, 13.135], [4.536, 10.758, 13.313], [0.11, 0.474, 13.404], [0.12, 8.732, 13.42], [0.184, 4.604, 13.496], [2.817, 8.745, 13.566], [2.805, 0.457, 13.571], [2.647, 10.753, 15.476], [2.669, 2.553, 15.304], [2.677, 6.643, 15.274], [4.488, 8.719, 15.387], [4.468, 0.48, 15.391], [4.396, 4.589, 15.26], [6.056, 10.761, 15.416], [6.036, 2.54, 15.286], [6.045, 6.651, 15.302], [0.147, 8.701, 17.302], [0.178, 0.511, 17.251], [0.103, 4.593, 17.238], [2.848, 8.708, 17.326], [2.866, 0.483, 17.378], [2.825, 4.573, 17.263], [4.494, 10.744, 17.404], [4.462, 2.551, 17.292], [4.419, 6.639, 17.268], [2.702, 10.771, 19.356], [2.673, 2.564, 19.237], [2.556, 6.618, 19.14], [4.454, 8.697, 19.306], [4.578, 0.504, 19.264], [4.45, 4.608, 19.284], [6.156, 10.767, 19.329], [6.165, 2.573, 19.171], [6.08, 6.626, 19.11]]}}, {"contact_face": "(001)", "contact_strains_percent": [-2.7, -2.7], "area_angstrom2": 75.8, "formula": "C72Cu58Sb29Si80", "electron_barrier_eV": 0.25, "hole_barrier_eV": 1.97, "interface_energy_J_per_m2": 1.72, "rough_electron_barriers_at_the_semiconductors_upper_and_lower_faces_from_the_field_in_its_middle_eV": [0.47, 0.03], "k_mesh": [4, 4, 1], "largest_force_eV_per_angstrom": 0.098, "relaxation_settled": true, "thickest_mixed_layer_angstrom": 0.0, "contact_atoms": 87, "contact_atoms_over_3.6_angstrom_from_the_semiconductors": 69, "structure_from_the_learned_potential": {"lattice_angstrom": [[6.157, 6.157, 0.0], [-6.157, 6.157, 0.0], [-0.804, -0.284, 40.303]], "species": ["Cu", "Cu", "Cu", "Cu", "Sb", "Sb", "Sb", "Sb", "Sb", "Cu", "Cu", "Cu", "Sb", "Sb", "Sb", "Sb", "Cu", "Si", "Si", "Si", "Si", "Si", "Si", "Si", "Si", "C", "C", "C", "C", "C", "C", "C", "C", "Si", "Si", "Si", "Si", "Si", "Si", "Si", "Si", "C", "C", "C", "C", "C", "C", "C", "C", "Si", "Si", "Si", "Si", "Si", "Si", "Si", "Si", "C", "C", "C", "C", "C", "C", "C", "C", "Si", "Si", "Si", "Si", "Si", "Si", "Si", "Si", "C", "C", "C", "C", "C", "C", "C", "C", "Si", "Si", "Si", "Si", "Si", "Si", "Si", "Si", "C", "C", "C", "C", "C", "C", "C", "C", "Si", "Si", "Si", "Si", "Si", "Si", "Si", "Si", "C", "C", "C", "C", "C", "C", "C", "C", "Si", "Si", "Si", "Si", "Si", "Si", "Si", "Si", "C", "C", "C", "C", "C", "C", "C", "C", "Si", "Si", "Si", "Si", "Si", "Si", "Si", "Si", "C", "C", "C", "C", "C", "C", "C", "C", "Si", "Si", "Si", "Si", "Si", "Si", "Si", "Si", "C", "C", "C", "C", "C", "C", "C", "C", "Si", "Si", "Si", "Si", "Si", "Si", "Si", "Si", "Cu", "Cu", "Cu", "Cu", "Cu", "Cu", "Cu", "Cu", "Cu", "Cu", "Cu", "Cu", "Sb", "Sb", "Cu", "Cu", "Sb", "Sb", "Sb", "Cu", "Sb", "Sb", "Sb", "Sb", "Sb", "Cu", "Cu", "Cu", "Cu", "Cu", "Cu", "Cu", "Cu", "Cu", "Cu", "Cu", "Cu", "Cu", "Cu", "Cu", "Cu", "Cu", "Cu", "Cu", "Cu", "Sb", "Sb", "Sb", "Sb", "Sb", "Sb", "Sb", "Sb", "Sb", "Sb", "Cu", "Cu", "Cu", "Cu", "Cu", "Cu", "Cu", "Cu", "Cu", "Cu", "Cu", "Cu", "Cu", "Cu", "Cu"], "cartesian_positions_angstrom": [[-2.537, 3.797, -15.028], [1.06, 2.514, -14.894], [-0.084, 11.17, -14.873], [-1.299, 7.519, -14.798], [1.234, 8.724, -14.926], [4.696, 7.438, -14.768], [-0.092, 4.996, -14.71], [-3.747, 6.33, -14.63], [3.459, 3.739, -14.579], [2.356, 6.24, -14.528], [3.078, 7.688, -12.363], [2.781, 5.102, -12.272], [-2.81, 4.223, -12.318], [-0.234, 10.745, -12.27], [-0.277, 7.755, -12.235], [0.27, 1.771, -12.202], [0.206, 4.457, -12.16], [-4.58, 4.609, -10.398], [1.753, 7.673, -10.395], [4.435, 7.708, -10.389], [4.23, 4.646, -10.33], [1.564, 4.624, -10.307], [-1.233, 4.62, -10.31], [-4.26, 7.711, -10.259], [-1.894, 7.704, -10.256], [1.544, 9.232, -9.321], [-4.594, 6.127, -9.29], [4.586, 6.172, -9.29], [-1.521, 3.074, -9.272], [-1.591, 9.272, -9.256], [1.538, 6.19, -9.255], [-1.536, 6.148, -9.254], [1.562, 3.08, -9.208], [-0.013, 9.246, -8.217], [-0.008, 12.309, -8.216], [-3.07, 3.09, -8.184], [0.005, 6.184, -8.168], [0.012, 3.059, -8.163], [-3.07, 6.121, -8.152], [3.069, 6.181, -8.146], [3.071, 3.1, -8.104], [-0.001, 10.777, -7.116], [-0.004, 7.72, -7.099], [0.002, 1.519, -7.097], [0.0, 4.623, -7.094], [3.078, 7.719, -7.085], [-3.078, 7.682, -7.078], [-3.08, 4.603, -7.076], [3.078, 4.644, -7.056], [1.531, 10.773, -5.994], [1.535, 7.71, -5.992], [-1.536, 1.54, -5.991], [-1.536, 7.698, -5.988], [-1.531, 10.782, -5.987], [-1.534, 4.616, -5.987], [-4.621, 7.685, -5.988], [1.532, 4.625, -5.979], [-1.536, 3.078, -4.905], [-1.537, 6.158, -4.905], [-4.62, 6.152, -4.904], [1.537, 3.075, -4.906], [1.535, 6.167, -4.904], [1.536, 9.24, -4.904], [-1.538, 9.238, -4.906], [4.621, 6.162, -4.903], [0.0, 0.0, -3.81], [0.0, 3.079, -3.81], [-3.079, 3.079, -3.81], [-3.079, 6.157, -3.81], [3.079, 3.079, -3.81], [3.079, 6.157, -3.81], [0.0, 6.157, -3.81], [0.0, 9.236, -3.81], [0.0, 1.539, -2.721], [0.0, 4.618, -2.721], [-3.079, 4.618, -2.721], [-3.079, 7.696, -2.721], [3.079, 4.618, -2.721], [3.079, 7.696, -2.721], [0.0, 7.696, -2.721], [0.0, 10.775, -2.721], [1.539, 10.775, -1.633], [1.539, 1.539, -1.633], [4.618, 7.696, -1.633], [-1.539, 4.618, -1.633], [-1.539, 7.696, -1.633], [4.618, 4.618, -1.633], [1.539, 4.618, -1.633], [1.539, 7.696, -1.633], [-4.618, 6.157, -0.544], [1.539, 3.079, -0.544], [-1.539, 3.079, -0.544], [-1.539, 6.157, -0.544], [-1.539, 9.236, -0.544], [4.618, 6.157, -0.544], [1.539, 6.157, -0.544], [1.539, 9.236, -0.544], [-3.079, 3.079, 0.544], [-3.079, 6.157, 0.544], [0.0, 0.0, 0.544], [0.0, 3.079, 0.544], [0.0, 6.157, 0.544], [0.0, 9.236, 0.544], [3.079, 3.079, 0.544], [3.079, 6.157, 0.544], [-3.079, 4.618, 1.633], [-3.079, 7.696, 1.633], [0.0, 1.539, 1.633], [0.0, 4.618, 1.633], [0.0, 7.696, 1.633], [0.0, 10.775, 1.633], [3.079, 4.618, 1.633], [3.079, 7.696, 1.633], [4.618, 7.696, 2.721], [-1.539, 4.618, 2.721], [-4.618, 4.618, 2.721], [1.539, 1.539, 2.721], [1.539, 4.618, 2.721], [1.539, 7.696, 2.721], [-1.539, 7.696, 2.721], [4.618, 4.618, 2.721], [-1.539, 3.079, 3.81], [-1.539, 6.157, 3.81], [-4.618, 6.157, 3.81], [1.539, 3.079, 3.81], [1.539, 6.157, 3.81], [1.539, 9.236, 3.81], [-1.539, 9.236, 3.81], [4.618, 6.157, 3.81], [-0.0, 0.0, 4.904], [0.001, 3.074, 4.893], [-3.079, 3.077, 4.893], [-3.081, 6.154, 4.902], [3.08, 3.077, 4.897], [3.083, 6.154, 4.901], [0.001, 6.154, 4.898], [-0.002, 9.239, 4.894], [0.003, 4.605, 5.984], [-0.0, 7.705, 5.983], [3.087, 7.7, 5.986], [-3.092, 4.608, 5.992], [-3.084, 7.698, 5.996], [3.094, 4.609, 5.998], [0.002, 1.544, 5.998], [-0.008, 10.771, 5.998], [-1.543, 4.6, 7.061], [1.55, 4.6, 7.068], [1.546, 7.701, 7.06], [-1.539, 7.702, 7.069], [-1.537, 1.552, 7.085], [1.522, 10.758, 7.088], [1.535, 1.544, 7.093], [-1.53, 10.773, 7.108], [1.548, 6.152, 8.103], [-1.541, 6.146, 8.115], [-4.644, 6.141, 8.166], [-1.541, 3.085, 8.185], [1.554, 3.081, 8.199], [4.624, 6.178, 8.185], [1.534, 9.222, 8.188], [-1.532, 9.227, 8.202], [0.015, 6.112, 9.176], [-3.074, 6.162, 9.188], [3.047, 6.206, 9.232], [-0.001, 3.114, 9.301], [-0.003, 9.029, 9.3], [-0.004, 0.078, 9.304], [3.099, 3.084, 9.334], [-3.079, 3.106, 9.321], [-3.215, 7.541, 10.978], [0.002, 7.37, 11.041], [0.291, 4.715, 11.025], [2.952, 4.838, 11.024], [-3.006, 4.851, 11.017], [2.679, 7.664, 11.03], [0.374, 1.553, 11.101], [0.879, 9.916, 11.281], [-1.498, 3.023, 11.443], [5.399, 5.538, 11.454], [-1.522, 9.287, 11.574], [1.607, 6.1, 12.771], [1.933, 3.154, 12.82], [-4.562, 5.923, 12.88], [2.708, 9.528, 12.99], [-2.158, 7.409, 13.143], [4.269, 7.252, 13.132], [-1.157, 5.017, 13.165], [0.343, 8.392, 13.376], [3.917, 4.692, 13.418], [0.31, 2.288, 15.563], [-0.914, 10.867, 15.666], [-2.173, 7.23, 15.735], [-3.375, 3.508, 15.65], [1.55, 5.971, 15.564], [-0.895, 4.703, 15.77], [4.023, 7.208, 15.778], [2.788, 3.54, 15.644], [-4.662, 5.984, 15.631], [0.3, 8.433, 15.964], [-1.523, 2.89, 17.492], [3.39, 5.36, 17.498], [-4.053, 7.839, 17.473], [0.95, 10.31, 17.522], [-0.296, 6.54, 17.506], [0.957, 4.111, 17.46], [-0.305, 0.439, 17.481], [-1.571, 9.087, 17.55], [-2.804, 5.352, 17.475], [2.185, 7.781, 17.497], [0.3, 2.287, 19.152], [-0.915, 10.908, 19.193], [-2.17, 7.199, 19.161], [-3.377, 3.501, 19.169], [1.543, 5.955, 19.162], [-0.927, 4.74, 19.363], [4.006, 7.207, 19.381], [2.761, 3.512, 19.386], [-4.624, 5.982, 19.37], [0.319, 8.423, 19.388], [0.298, 2.275, 21.818], [-0.929, 10.879, 21.857], [-2.118, 7.224, 21.842], [-3.36, 3.544, 21.818], [1.533, 5.932, 21.807], [-0.916, 4.747, 22.052], [4.026, 7.148, 22.035], [2.756, 3.499, 22.036], [-4.59, 6.02, 22.018], [0.303, 8.452, 22.108], [-1.517, 2.865, 23.681], [3.329, 5.267, 23.769], [-4.005, 7.837, 23.71], [0.97, 10.413, 23.688], [-0.27, 6.529, 23.746], [0.941, 4.119, 23.752], [-0.295, 0.404, 23.725], [-1.613, 9.068, 23.768], [-2.762, 5.438, 23.739], [2.198, 7.761, 23.589]]}, "structure_relaxed_in_r2scan": {"lattice_angstrom": [[6.157, 6.157, 0.0], [-6.157, 6.157, 0.0], [-0.816, -0.277, 40.34]], "species": ["Cu", "Cu", "Cu", "Cu", "Sb", "Sb", "Sb", "Sb", "Sb", "Cu", "Cu", "Cu", "Sb", "Sb", "Sb", "Sb", "Cu", "Si", "Si", "Si", "Si", "Si", "Si", "Si", "Si", "C", "C", "C", "C", "C", "C", "C", "C", "Si", "Si", "Si", "Si", "Si", "Si", "Si", "Si", "C", "C", "C", "C", "C", "C", "C", "C", "Si", "Si", "Si", "Si", "Si", "Si", "Si", "Si", "C", "C", "C", "C", "C", "C", "C", "C", "Si", "Si", "Si", "Si", "Si", "Si", "Si", "Si", "C", "C", "C", "C", "C", "C", "C", "C", "Si", "Si", "Si", "Si", "Si", "Si", "Si", "Si", "C", "C", "C", "C", "C", "C", "C", "C", "Si", "Si", "Si", "Si", "Si", "Si", "Si", "Si", "C", "C", "C", "C", "C", "C", "C", "C", "Si", "Si", "Si", "Si", "Si", "Si", "Si", "Si", "C", "C", "C", "C", "C", "C", "C", "C", "Si", "Si", "Si", "Si", "Si", "Si", "Si", "Si", "C", "C", "C", "C", "C", "C", "C", "C", "Si", "Si", "Si", "Si", "Si", "Si", "Si", "Si", "C", "C", "C", "C", "C", "C", "C", "C", "Si", "Si", "Si", "Si", "Si", "Si", "Si", "Si", "Cu", "Cu", "Cu", "Cu", "Cu", "Cu", "Cu", "Cu", "Cu", "Cu", "Cu", "Cu", "Sb", "Sb", "Cu", "Cu", "Sb", "Sb", "Sb", "Cu", "Sb", "Sb", "Sb", "Sb", "Sb", "Cu", "Cu", "Cu", "Cu", "Cu", "Cu", "Cu", "Cu", "Cu", "Cu", "Cu", "Cu", "Cu", "Cu", "Cu", "Cu", "Cu", "Cu", "Cu", "Cu", "Sb", "Sb", "Sb", "Sb", "Sb", "Sb", "Sb", "Sb", "Sb", "Sb", "Cu", "Cu", "Cu", "Cu", "Cu", "Cu", "Cu", "Cu", "Cu", "Cu", "Cu", "Cu", "Cu", "Cu", "Cu"], "cartesian_positions_angstrom": [[-2.532, 3.834, -15.102], [1.081, 2.55, -15.006], [-0.095, 11.161, -14.883], [-1.305, 7.507, -14.878], [1.272, 8.698, -14.902], [4.664, 7.452, -14.774], [-0.059, 4.986, -14.696], [-3.781, 6.391, -14.691], [3.487, 3.721, -14.585], [2.366, 6.209, -14.544], [3.079, 7.682, -12.327], [2.77, 5.077, -12.259], [-2.774, 4.228, -12.337], [-0.208, 10.714, -12.275], [-0.284, 7.743, -12.23], [0.257, 1.762, -12.203], [0.152, 4.432, -12.122], [-4.54, 4.609, -10.399], [1.739, 7.668, -10.381], [4.438, 7.699, -10.381], [4.252, 4.644, -10.345], [1.561, 4.624, -10.316], [-1.271, 4.608, -10.289], [-4.277, 7.719, -10.26], [-1.898, 7.706, -10.263], [1.554, 9.232, -9.309], [-4.593, 6.128, -9.278], [4.584, 6.164, -9.279], [-1.527, 3.062, -9.254], [-1.591, 9.275, -9.248], [1.542, 6.179, -9.241], [-1.543, 6.149, -9.242], [1.565, 3.09, -9.196], [-0.011, 9.247, -8.219], [-0.006, 12.302, -8.215], [-3.071, 3.09, -8.173], [0.003, 6.181, -8.169], [0.013, 3.054, -8.162], [-3.074, 6.121, -8.147], [3.07, 6.176, -8.142], [3.072, 3.102, -8.103], [0.002, 10.774, -7.106], [-0.004, 7.718, -7.094], [0.004, 1.515, -7.089], [-0.002, 4.62, -7.089], [3.077, 7.714, -7.073], [-3.077, 7.682, -7.068], [-3.08, 4.604, -7.062], [3.078, 4.642, -7.045], [1.531, 10.772, -5.992], [1.534, 7.709, -5.991], [-1.535, 1.538, -5.99], [-1.536, 7.698, -5.988], [-1.53, 10.781, -5.988], [-1.534, 4.615, -5.986], [-4.621, 7.685, -5.987], [1.531, 4.624, -5.981], [-1.534, 3.076, -4.9], [-1.536, 6.157, -4.901], [-4.62, 6.152, -4.899], [1.536, 3.076, -4.903], [1.534, 6.166, -4.9], [1.535, 9.239, -4.898], [-1.538, 9.238, -4.901], [4.622, 6.159, -4.898], [0.0, 0.0, -3.81], [0.0, 3.079, -3.81], [-3.079, 3.079, -3.81], [-3.079, 6.157, -3.81], [3.079, 3.079, -3.81], [3.079, 6.157, -3.81], [0.0, 6.157, -3.81], [0.0, 9.236, -3.81], [0.0, 1.539, -2.721], [0.0, 4.618, -2.721], [-3.079, 4.618, -2.721], [-3.079, 7.696, -2.721], [3.079, 4.618, -2.721], [3.079, 7.696, -2.721], [0.0, 7.696, -2.721], [0.0, 10.775, -2.721], [1.539, 10.775, -1.633], [1.539, 1.539, -1.633], [4.618, 7.696, -1.633], [-1.539, 4.618, -1.633], [-1.539, 7.696, -1.633], [4.618, 4.618, -1.633], [1.539, 4.618, -1.633], [1.539, 7.696, -1.633], [-4.618, 6.157, -0.544], [1.539, 3.079, -0.544], [-1.539, 3.079, -0.544], [-1.539, 6.157, -0.544], [-1.539, 9.236, -0.544], [4.618, 6.157, -0.544], [1.539, 6.157, -0.544], [1.539, 9.236, -0.544], [-3.079, 3.079, 0.544], [-3.079, 6.157, 0.544], [0.0, 0.0, 0.544], [0.0, 3.079, 0.544], [0.0, 6.157, 0.544], [0.0, 9.236, 0.544], [3.079, 3.079, 0.544], [3.079, 6.157, 0.544], [-3.079, 4.618, 1.633], [-3.079, 7.696, 1.633], [0.0, 1.539, 1.633], [0.0, 4.618, 1.633], [0.0, 7.696, 1.633], [0.0, 10.775, 1.633], [3.079, 4.618, 1.633], [3.079, 7.696, 1.633], [4.618, 7.696, 2.721], [-1.539, 4.618, 2.721], [-4.618, 4.618, 2.721], [1.539, 1.539, 2.721], [1.539, 4.618, 2.721], [1.539, 7.696, 2.721], [-1.539, 7.696, 2.721], [4.618, 4.618, 2.721], [-1.539, 3.079, 3.81], [-1.539, 6.157, 3.81], [-4.618, 6.157, 3.81], [1.539, 3.079, 3.81], [1.539, 6.157, 3.81], [1.539, 9.236, 3.81], [-1.539, 9.236, 3.81], [4.618, 6.157, 3.81], [0.0, 0.003, 4.907], [0.001, 3.077, 4.898], [-3.079, 3.079, 4.896], [-3.081, 6.156, 4.906], [3.081, 3.077, 4.903], [3.083, 6.154, 4.904], [0.0, 6.155, 4.902], [-0.003, 9.24, 4.898], [0.005, 4.608, 5.985], [-0.002, 7.705, 5.98], [3.087, 7.7, 5.979], [-3.09, 4.611, 5.988], [-3.082, 7.698, 5.998], [3.092, 4.609, 5.994], [0.006, 1.547, 5.993], [-0.008, 10.774, 5.991], [-1.544, 4.602, 7.062], [1.552, 4.601, 7.075], [1.545, 7.7, 7.057], [-1.536, 7.704, 7.078], [-1.534, 1.555, 7.079], [1.522, 10.76, 7.085], [1.537, 1.549, 7.102], [-1.531, 10.777, 7.106], [1.543, 6.155, 8.104], [-1.536, 6.145, 8.124], [-4.645, 6.143, 8.165], [-1.538, 3.084, 8.175], [1.559, 3.084, 8.209], [4.619, 6.184, 8.174], [1.541, 9.221, 8.17], [-1.528, 9.232, 8.204], [0.017, 6.07, 9.188], [-3.076, 6.153, 9.188], [3.048, 6.206, 9.226], [-0.005, 3.131, 9.31], [0.014, 9.099, 9.293], [-0.01, 0.077, 9.292], [3.105, 3.096, 9.349], [-3.076, 3.09, 9.308], [-3.239, 7.514, 10.986], [0.078, 7.374, 11.025], [0.294, 4.72, 11.05], [2.975, 4.867, 11.028], [-3.093, 4.806, 10.99], [2.724, 7.66, 11.018], [0.296, 1.561, 11.085], [0.884, 9.795, 11.311], [-1.527, 3.066, 11.46], [5.458, 5.456, 11.403], [-1.543, 9.244, 11.559], [1.626, 6.108, 12.762], [1.959, 3.144, 12.777], [-4.559, 5.912, 12.858], [2.689, 9.496, 13.015], [-2.182, 7.42, 13.184], [4.332, 7.192, 13.058], [-1.209, 5.024, 13.16], [0.293, 8.404, 13.396], [3.997, 4.646, 13.386], [0.302, 2.296, 15.549], [-0.908, 10.866, 15.656], [-2.221, 7.268, 15.751], [-3.358, 3.522, 15.628], [1.534, 5.983, 15.503], [-0.885, 4.724, 15.772], [4.006, 7.226, 15.754], [2.785, 3.58, 15.682], [-4.669, 5.978, 15.643], [0.29, 8.425, 15.985], [-1.52, 2.901, 17.49], [3.388, 5.381, 17.494], [-4.086, 7.852, 17.49], [0.968, 10.3, 17.526], [-0.303, 6.528, 17.501], [0.954, 4.13, 17.463], [-0.317, 0.444, 17.482], [-1.575, 9.11, 17.564], [-2.794, 5.354, 17.471], [2.181, 7.776, 17.485], [0.286, 2.296, 19.158], [-0.915, 10.921, 19.184], [-2.177, 7.206, 19.139], [-3.368, 3.498, 19.17], [1.538, 5.966, 19.16], [-0.934, 4.742, 19.384], [4.0, 7.212, 19.388], [2.748, 3.531, 19.399], [-4.623, 5.972, 19.384], [0.318, 8.425, 19.387], [0.317, 2.282, 21.807], [-0.942, 10.891, 21.851], [-2.126, 7.239, 21.813], [-3.361, 3.535, 21.814], [1.519, 5.943, 21.8], [-0.924, 4.764, 22.068], [4.013, 7.157, 22.04], [2.763, 3.525, 22.052], [-4.6, 5.996, 22.023], [0.302, 8.447, 22.104], [-1.524, 2.876, 23.671], [3.331, 5.288, 23.792], [-3.992, 7.841, 23.667], [0.939, 10.398, 23.702], [-0.273, 6.543, 23.76], [0.954, 4.139, 23.749], [-0.316, 0.402, 23.724], [-1.576, 9.073, 23.774], [-2.771, 5.456, 23.725], [2.19, 7.77, 23.605]]}}], "notes_on_the_results": {"notes": ["the search could add or remove atoms at the chemical potentials given, as if from a reservoir, and the interface energy includes what that gained; had the two crystals been their only source, with pure elements left over, the same cells would give 2.00 J/m², or less if those elements reacted in turn"]}, "run_times": ["structure search with the learned potential PET-MAD, 2 runs (214 to 239 atoms): 1,233 to 1,576 s each on 16 vCPUs (AMD EPYC).", "r²SCAN relaxation in our DFT code, 2 runs (214 to 239 atoms): 212 to 467 s each on 16 vCPUs (Intel Xeon).", "r²SCAN single point in our DFT code (214 atoms): 1,332 s on 16 vCPUs (Intel Xeon).", "r²SCAN single point in our DFT code (239 atoms): 327 s on 60 vCPUs (Intel Xeon)."]}